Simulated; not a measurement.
{"formula": "Sr2InWO6", "space_group": "P2_1/c", "property": "phonon spectrum", "method": {"name": "harmonic phonons by finite displacements in r²SCAN+U", "program": "The DFT code for the forces and phonopy 4.13 for the interpolation, with our own scripts for the force constants and sums", "known_error": "In our tests of r²SCAN on magnetic insulators, mostly with a U, the highest optical frequency at Γ, without any longitudinal shift, was typically 1% from the measured one and at worst 35% (17 crystals), and the entropy, which lacks the spins' part, up to 22% too low (4)."}, "notes": ["The force constants are from frozen waves at 8 distinct wavevectors, on a superlattice that is at least 11 Å across.", "The LO–TO splitting is from Born charges and ε∞ found by perturbation theory with PBEsol+U, on the crystal as relaxed in PBEsol+U, with a U of 6.2 eV on W, so the longitudinal modes and the highest frequency are less sure than the rest.", "The sums over the modes are given whether or not the crystal survives to each temperature, and leave out anharmonicity, thermal expansion and the spins' part.", "An instability between the calculated wavevectors could be missed, as could a weak one to a uniform strain.", "The Debye temperature is that of a Debye spectrum with the same mean frequency, and can lie far from the usual one, which rests on the sound waves.", "The dispersion's lines are in the reciprocal axes of the conventional cell, and run from Γ up to the wave that doubles the primitive cell. A point with * is interpolated, which is least sure for the lowest branches, and can make a real mode imaginary. At ζ = 0 the longitudinal modes have their shift for that direction.", "Wavevectors q are in the reciprocal axes of the conventional cell.", "The values leave out spin–orbit coupling.", "The remaining notes are on the crystal's structure and ground state.", "The gap in r²SCAN+U may be too narrow, but a U on Mo or W can also open a gap in a crystal that is really a metal.", "The magnetic orders were compared without spin–orbit coupling, which is strong on W, and can change which is lowest.", "r²SCAN+U can choose the wrong magnetic order, or give one to a crystal that really has none.", "A U can give moments to a compound with one d electron that really has none, as it does the metal SrVO₃, and VO₂, whose ions really pair."], "structure": {"cell": {"a": 5.706, "b": 5.747, "c": 9.895, "beta": 124.67}, "sites": [["Sr", "4e", 0.2558, 0.0315, 0.7513], ["In", "2a", 0, 0, 0], ["W", "2d", 0.5, 0, 0.5], ["O", "4e", 0.1877, 0.0202, 0.2584], ["O", "4e", 0.2662, 0.6993, 0.0323], ["O", "4e", 0.3346, 0.2215, 0.0412]], "relaxed_in": "r²SCAN+U (U = 3 eV on W)", "starting_structure": "a calculated one from the Alexandria database"}, "values": {"has_imaginary_modes": false, "highest_frequency_cm-1": 804, "optical_frequencies_at_gamma_cm-1": [93, 98, 99, 106, 107, 113, 115, 121, 129, 135, 137, 137, 143, 143, 148, 150, 163, 173, 181, 197, 206, 214, 218, 219, 220, 236, 241, 249, 252, 256, 275, 276, 277, 288, 312, 313, 327, 339, 357, 374, 374, 387, 388, 415, 426, 558, 562, 568, 569, 576, 578, 580, 592, 597, 705, 792, 804], "frequencies_at_zone_boundary_cm-1": {"q = (0, 0, 1/2)": [60, 60, 62, 62, 105, 105, 112, 112, 114, 114, 124, 124, 127, 127, 142, 142, 161, 161, 166, 166, 179, 179, 183, 183, 209, 209, 226, 226, 236, 236, 254, 254, 266, 266, 275, 275, 310, 310, 328, 328, 363, 363, 382, 382, 403, 403, 417, 417, 562, 562, 571, 571, 576, 576, 595, 595, 706, 706, 800, 800], "q = (1/2, 1/2, 1/2)": [67, 67, 90, 90, 92, 92, 107, 107, 111, 111, 113, 113, 122, 122, 128, 128, 134, 134, 185, 185, 188, 188, 203, 203, 222, 222, 224, 224, 262, 262, 270, 270, 274, 274, 301, 301, 317, 317, 343, 343, 346, 346, 366, 366, 413, 413, 434, 434, 557, 557, 572, 572, 578, 578, 595, 595, 717, 717, 789, 789], "q = (1/2, 0, 0)": [73, 73, 85, 85, 88, 93, 101, 105, 107, 110, 112, 119, 144, 148, 149, 152, 160, 172, 173, 174, 176, 183, 188, 200, 204, 205, 218, 221, 226, 233, 260, 265, 267, 272, 287, 308, 309, 310, 315, 322, 338, 357, 364, 373, 423, 429, 430, 430, 495, 497, 520, 524, 598, 618, 625, 631, 735, 738, 796, 801], "q = (0, 1/2, 1/2)": [74, 74, 77, 77, 91, 91, 98, 98, 110, 110, 113, 113, 156, 156, 161, 161, 171, 171, 172, 172, 180, 180, 193, 193, 201, 201, 227, 227, 241, 241, 266, 266, 268, 268, 300, 300, 324, 324, 332, 332, 357, 357, 368, 368, 411, 411, 413, 413, 493, 493, 523, 523, 612, 612, 632, 632, 735, 735, 792, 792], "q = (1/2, 0, 1/2)": [78, 78, 82, 82, 94, 94, 105, 105, 106, 106, 122, 122, 133, 133, 147, 147, 158, 158, 165, 165, 183, 183, 197, 197, 209, 209, 219, 219, 240, 240, 255, 255, 273, 273, 295, 295, 306, 306, 329, 329, 347, 347, 370, 370, 420, 420, 437, 437, 513, 513, 560, 560, 579, 579, 618, 618, 737, 737, 796, 796], "q = (0, 1/2, 0)": [81, 81, 85, 85, 87, 87, 97, 97, 105, 105, 128, 128, 129, 129, 152, 152, 159, 159, 177, 177, 181, 181, 200, 200, 203, 203, 233, 233, 238, 238, 260, 260, 281, 281, 290, 290, 321, 321, 349, 349, 357, 357, 368, 368, 395, 395, 426, 426, 516, 516, 563, 563, 572, 572, 627, 627, 733, 733, 790, 790], "q = (1/2, 1/2, 0)": [82, 82, 83, 83, 92, 92, 97, 97, 106, 106, 112, 112, 119, 119, 129, 129, 170, 170, 182, 182, 193, 193, 200, 200, 212, 212, 221, 221, 254, 254, 272, 272, 291, 291, 305, 305, 308, 308, 339, 339, 350, 350, 360, 360, 422, 422, 428, 428, 519, 519, 570, 570, 591, 591, 612, 612, 720, 720, 791, 791]}, "dispersion_cm-1": {"(ζ, 0, 0)": {"ζ = 0": [0, 0, 0, 93, 98, 99, 107, 109, 113, 115, 121, 129, 137, 137, 137, 143, 143, 150, 152, 163, 173, 181, 203, 206, 215, 218, 220, 232, 236, 241, 249, 252, 269, 275, 276, 277, 301, 312, 313, 329, 357, 374, 374, 387, 388, 415, 426, 430, 558, 566, 568, 569, 576, 580, 586, 592, 705, 712, 792, 804], "ζ = 1/4*": [43, 53, 85, 91, 97, 98, 101, 106, 110, 115, 121, 126, 132, 135, 140, 142, 146, 158, 161, 164, 173, 190, 191, 212, 215, 216, 219, 227, 231, 236, 247, 258, 269, 275, 286, 287, 298, 307, 323, 336, 348, 354, 368, 381, 405, 422, 428, 435, 524, 527, 538, 550, 587, 605, 607, 615, 718, 725, 798, 801], "ζ = 1/2": [73, 73, 85, 85, 88, 93, 101, 105, 107, 110, 112, 119, 144, 148, 149, 152, 160, 172, 173, 174, 176, 183, 188, 200, 204, 205, 218, 221, 226, 233, 260, 265, 267, 272, 287, 308, 309, 310, 315, 322, 338, 357, 364, 373, 423, 429, 430, 430, 495, 497, 520, 524, 598, 618, 625, 631, 735, 738, 796, 801]}, "(0, ζ, 0)": {"ζ = 0": [0, 0, 0, 93, 98, 99, 106, 109, 113, 115, 121, 129, 135, 137, 137, 143, 147, 149, 150, 163, 173, 187, 197, 209, 214, 219, 220, 225, 241, 244, 249, 252, 256, 275, 276, 288, 312, 313, 327, 339, 357, 367, 374, 387, 388, 394, 415, 438, 562, 562, 568, 569, 576, 578, 590, 597, 705, 710, 792, 804], "ζ = 1/4*": [44, 47, 72, 89, 98, 98, 99, 106, 115, 118, 120, 126, 132, 133, 133, 139, 153, 160, 166, 171, 173, 187, 193, 208, 208, 215, 226, 234, 242, 245, 250, 264, 265, 274, 281, 288, 313, 325, 332, 345, 351, 362, 378, 381, 384, 398, 420, 433, 535, 538, 562, 564, 569, 577, 613, 620, 719, 720, 790, 800], "ζ = 1/2": [81, 81, 85, 85, 87, 87, 97, 97, 105, 105, 128, 128, 129, 129, 152, 152, 159, 159, 177, 177, 181, 181, 200, 200, 203, 203, 233, 233, 238, 238, 260, 260, 281, 281, 290, 290, 321, 321, 349, 349, 357, 357, 368, 368, 395, 395, 426, 426, 516, 516, 563, 563, 572, 572, 627, 627, 733, 733, 790, 790]}, "(0, 0, ζ)": {"ζ = 0": [0, 0, 0, 93, 98, 99, 107, 107, 113, 115, 121, 129, 137, 137, 143, 143, 147, 150, 150, 163, 173, 181, 198, 206, 218, 218, 220, 234, 236, 241, 249, 252, 258, 275, 276, 277, 312, 313, 318, 334, 356, 374, 374, 387, 388, 407, 415, 426, 558, 568, 569, 570, 576, 580, 592, 595, 695, 705, 792, 804], "ζ = 1/4*": [31, 33, 61, 83, 85, 104, 107, 108, 111, 117, 127, 132, 133, 137, 141, 146, 150, 154, 156, 166, 170, 176, 194, 206, 208, 217, 221, 230, 236, 237, 252, 255, 259, 272, 275, 278, 308, 315, 321, 333, 358, 369, 378, 385, 393, 411, 411, 423, 559, 565, 569, 572, 574, 579, 592, 596, 699, 707, 795, 803], "ζ = 1/2": [60, 60, 62, 62, 105, 105, 112, 112, 114, 114, 124, 124, 127, 127, 142, 142, 161, 161, 166, 166, 179, 179, 183, 183, 209, 209, 226, 226, 236, 236, 254, 254, 266, 266, 275, 275, 310, 310, 328, 328, 363, 363, 382, 382, 403, 403, 417, 417, 562, 562, 571, 571, 576, 576, 595, 595, 706, 706, 800, 800]}}, "density_of_states": {"bin_width_cm-1": 50, "percent_of_modes": [1, 10, 16, 12, 10, 11, 8, 6, 6, 0, 4, 6, 3, 0, 3, 3, 1]}, "mean_frequency_cm-1": 302, "mean_frequency_by_element_cm-1": {"Sr": 133, "In": 186, "W": 189, "O": 398}, "debye_temperature_of_the_mean_frequency_K": 580, "widest_gap_cm-1": 61, "branch_groups": [{"branches": 48, "range_cm-1": [0, 439], "kinetic_energy_percent": {"O": 51, "Sr": 25, "In": 12, "W": 12}}, {"branches": 8, "range_cm-1": [493, 634], "kinetic_energy_percent": {"O": 97}}, {"branches": 2, "range_cm-1": [695, 740], "kinetic_energy_percent": {"O": 96}}, {"branches": 2, "range_cm-1": [788, 804], "kinetic_energy_percent": {"O": 99}}], "zero_point_energy_meV_per_atom": 56.3, "vibrational_free_energy_meV_per_atom": {"50 K": 56, "100 K": 54, "200 K": 42, "298 K": 22, "600 K": -78, "1000 K": -268}, "vibrational_entropy_J_per_K_mol_atoms": {"50 K": 1.8, "100 K": 6.6, "200 K": 16.0, "298 K": 23.5, "600 K": 39.1, "1000 K": 51.3}, "isochoric_heat_capacity_J_per_K_mol_atoms": {"50 K": 4.1, "100 K": 10.1, "200 K": 17.1, "298 K": 20.3, "600 K": 23.5, "1000 K": 24.4}, "isochoric_specific_heat_at_298_K_J_per_g_K": 0.357, "mean_on_site_force_constant_N_per_m": {"Sr": 110, "In": 280, "W": 540, "O": 183}, "rms_displacement_along_one_axis_at_298_K_Å": {"Sr": 0.086, "In": 0.061, "W": 0.055, "O": 0.091}, "rms_displacement_along_one_axis_at_0_K_Å": {"Sr": 0.041, "In": 0.031, "W": 0.026, "O": 0.059}, "rms_displacement_by_axis_at_298_K_Å": {"Sr": {"a": 0.083, "b": 0.089, "c": 0.085}, "In": {"a": 0.06, "b": 0.062, "c": 0.061}, "W": {"a": 0.054, "b": 0.056, "c": 0.055}, "O": {"a": 0.087, "b": 0.094, "c": 0.091}}}, "ground_state": {"method": "r²SCAN+U", "program": "dft", "energy_above_hull_meV_per_atom": 34, "magnetic_order": "ferromagnetic"}, "notes_on_the_results": {"notes": ["The optical frequencies at Γ are without the shift of the longitudinal modes, which takes none above the highest.", "The zone's boundary is listed only where a wave doubles the cell. The softest mode there has 37% of its kinetic energy on Sr, 29% on W, 20% on In and 14% on O, and moves the atoms mostly along b. Sr moves furthest.", "The forces are those of its calculated ferromagnetic order at 0 K."]}, "run_times": {"this_property": ["r²SCAN+U single point, 145 runs (spin-polarised): from 11 s (20 atoms, 96 k-points) to 3.0 min (40 atoms, 48 k-points) on 16 vCPUs, summing to 2.8 h.", "PBEsol+U single point, 4 runs (20 atoms, spin-polarised): from 9 s (24 k-points, light settings) to 19 s (36 k-points) on 4 vCPUs (AMD EPYC), summing to 56 s.", "PBEsol+U single point (20 atoms, 150 k-points, spin-polarised): 17 s on 16 vCPUs (AMD EPYC).", "PBEsol+U search for the lowest filling of the orbitals, 2 runs (20 atoms, 12 k-points, spin-polarised, light settings): 10 s to 2.0 min each on 4 vCPUs (AMD EPYC).", "PBEsol+U relaxation (20 atoms, 36 k-points, spin-polarised, 9 steps): 16 s on 16 vCPUs (AMD EPYC).", "PBEsol+U single point with band energies, 2 runs (20 atoms, 150 k-points, spin-polarised): 15 s (bands at 20 k-points) and 29 s (bands at 97 k-points) on 16 vCPUs (AMD EPYC).", "PBEsol+U DFPT permittivity and Born charges with their ground state (20 atoms, 60 k-points, further k-points of its own for the field's response, spin-polarised): 74 s on 16 vCPUs (AMD EPYC).", "phonopy, phonon spectrum and thermal properties from given force constants (20 atoms): 5 s on 4 vCPUs (AMD EPYC).", "phonopy, phonon density of states from given force constants (20 atoms): 3 s on 4 vCPUs (AMD EPYC).", "phonopy, phonon dispersion from given force constants (20 atoms): 2 s on 4 vCPUs (AMD EPYC).", "Together these used 46 vCPU-hours."]}}